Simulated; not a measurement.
{"formula": "HgCd3Cl8", "space_group": "R-3m", "property": "point defect", "of": {"defect": "Li on Cd's site"}, "method": {"name": "HSE06 supercell at one k-point, with the atoms held where r²SCAN+rVV10 left them after a search in PBEsol, and corrected for its size", "program": "VASP 6.6.1, with our DFT code for the band gap and the permittivities, and pydefect 0.10.1 for the correction", "known_error": "Only two deep acceptors' levels were checked, which were 0.06 and 0.13 eV deeper than measured; it binds localised holes less deeply than our study in r²SCAN, by up to 2 eV in the widest gaps."}, "notes": ["Charges from +3 to −1 were calculated, in a supercell of 48 atoms whose images lie 10.6 Å apart. There, at one mean-value k-point, away from Γ, VASP relaxed 15 defect structures with PBEsol, and then, with r²SCAN+rVV10, the best at each charge that the defect held. A relaxation stops, often at its first step in the second functional, once it is predicted to gain under 4 meV more in the first or 8 meV in the second, and that gain is counted. One that runs out of steps may have up to 50 meV left. The size correction (after Kumagai and Oba) uses a static permittivity of 4.0 to 8.5 by axis.", "This Li has no valence electron left to give once the defect's charge is −1, so at +1 the further holes are on the host's atoms. Only the nearest neighbours are listed, so longer bonds may be left out.", "The remaining notes are on the crystal's structure and ground state.", "The gap of a halide in r²SCAN+rVV10 is typically 25 to 35% too narrow, by our tests."], "caution": "Some of these results are doubtful; see the notes after them.", "values": {"host_band_gap_eV": 3.78, "stable_charges": null, "transition_levels": [{"charges": "+1/-1", "above_valence_band_eV": null, "below_conduction_band_eV": null}]}, "structure": {"cell": {"a": 7.7, "c": 17.432}, "sites": [["Hg", "3a", 0, 0, 0], ["Cd", "9e", 0.5, 0, 0], ["Cl", "6c", 0, 0, 0.2511], ["Cl", "18h", 0.1641, 0.8359, 0.5838]], "relaxed_in": "r²SCAN+rVV10", "starting_structure": "a calculated one from the Alexandria database"}, "ground_state": {"method": "r²SCAN+rVV10", "program": "our DFT code", "energy_above_hull_meV_per_atom": 8, "magnetic_order": "none"}, "notes_on_the_results": {"notes": ["VASP then ran HSE06 on three of the defect's structures and on the perfect cell, with the atoms held. Those are the states that were stable in r²SCAN or might become so, and the hybrid hasn't tested any other charge. The valence-band top is the perfect cell's highest level, moved by r²SCAN's step from its k-point to the true top, and the gap of 3.8 eV is HSE06's by our DFT code. These values leave out spin–orbit coupling, which narrows the ground state's gap by 0.04 eV.", "As the Fermi level rises through the gap, the defect's charge seems to go from +1 to −1. (+1/−1) isn't settled: at a charge of 0, the study in r²SCAN, with self-interaction taken out, traps its hole, and the hybrid binds it less than that study does, and by under 0.6 eV if at all, on a structure from that study. Whatever that state's energy, the charges +1 and −1 cross 0.54 eV above the valence-band top and 3.24 eV below the conduction-band bottom, so the acceptor level is at least that deep. The charge of +1 may not be stable at all, since the state at a charge of 0 may lie lower.", "Counting from the valence-band top, the study from r²SCAN+rVV10's energies, in the same gap, has (0/−1) at 1.22 eV. That study's energy at a charge of 0 isn't plain r²SCAN's, whose self-interaction tends to spread a carrier. The trapped hole's energy is taken from its orbital, as calculated in the same structure without that carrier.", "At a charge of −1, it has 6 Cl at 2.60 to 2.65 Å, where Cd had 6 Cl at 2.64 Å. At a charge of +1, it has 6 Cl at 2.30 to 2.74 Å, where Cd had 6 Cl at 2.64 Å, and lies 0.7 Å off the site, and 2 Cl atoms have moved 0.9 Å towards the defect's site, and two Cl have formed a bond of 2.02 Å.", "With self-interaction taken out, the study in r²SCAN traps a hole 1.22 eV from the valence-band top, at a charge of 0. Methods can differ by half an eV or more on such a carrier, even on one structure.", "These further numbers aren't settled. A state at a charge of 0 isn't counted, since a carrier is bound less than in r²SCAN with its self-interaction taken out. If it is counted, then by HSE06's own states, at +1, 0 and −1, the metastable (0/−1) lies 0.51 eV above the valence-band top.", "No starting structure put a second hole into the first one's distortion, so a state with two may lie lower than any here, which would deepen its level or add one.", "HSE06 often makes so wide a gap too narrow, by a few tenths of an eV or, in the widest, by over 2 eV, so levels may lie further from one edge or both than is given, and one just inside the true gap may be missed."]}, "run_times": {"this_property": ["Our DFT code, r²SCAN single point, 2 runs (12 atoms): 9 s (50 k-points) and 17 s (5×5×5 k-mesh) on 4 vCPUs (Intel Xeon).", "Our DFT code, r²SCAN single point with band energies, 3 runs (12 atoms): from 5 s (50 k-points, bands at 4 k-points) to 10 s (50 k-points, bands at 49 k-points) on 4 vCPUs, summing to 23 s.", "Our DFT code, HSE06 single point with band energies (12 atoms, 50 k-points, bands at 1 k-point): 35 s on 16 vCPUs (AMD EPYC).", "Our DFT code, r²SCAN DFPT Γ-point phonons, permittivity and Born charges with their ground state (12 atoms, 4×4×4 k-mesh, further k-points of its own for the field's response): 29 s on 16 vCPUs (AMD EPYC).", "pydefect, finite-size charge corrections, 23 runs: 2 to 3 s each on 4 vCPUs, summing to 55 s.", "Its runs, timed or not, include those on the perfect crystal, and the semilocal search for the defect's structures."]}}